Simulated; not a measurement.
{"formula": "Cu3TaTe2Se2", "space_group": "Cmm2", "property": "Bader charges", "method": {"name": "r²SCAN+rVV10, with Bader's analysis of the density", "program": "our DFT code", "known_error": "In our tests on over 100 crystals, our DFT code's and VASP's mean charges of an element differed by 0.01 e in the median, and by about 0.3 e at most, in perchlorates, where our DFT code's match a calculation with all the electrons."}, "notes": ["A Bader charge is not an oxidation state: in a salt it's usually smaller, and in an alloy it also counts how the atoms share the space.", "Our own script averages the atoms' charges, and gives any maximum of the density on a bond between two like atoms of a non-metal or metalloid to those atoms.", "The values leave out spin–orbit coupling.", "The remaining notes are on the crystal's structure and ground state.", "r²SCAN+rVV10 puts Cu's and Ag's filled d levels too high, so such a compound's gap is typically 0.6 to 1.1 eV too narrow, and can close."], "structure": {"cell": {"a": 8.081, "b": 8.254, "c": 5.738}, "sites": [["Cu", "2a", 0, 0, 0], ["Cu", "4c", 0.25, 0.25, 0.4886], ["Ta", "2a", 0, 0, 0.495], ["Te", "4d", 0.2685, 0, 0.7599], ["Se", "4e", 0, 0.2414, 0.2489]], "relaxed_in": "r²SCAN+rVV10", "starting_structure": "a calculated one from the Materials Project"}, "values": {"mean_charges_e": {"Cu": 0.23, "Ta": 1.52, "Te": -0.42, "Se": -0.7}, "mean_basin_volumes_Å3": {"Cu": 15.3, "Ta": 15.2, "Te": 35.4, "Se": 29.7}}, "ground_state": {"method": "r²SCAN+rVV10", "program": "our DFT code", "energy_above_hull_meV_per_atom": 2, "magnetic_order": "none"}, "run_times": {"this_property": ["Our DFT code, r²SCAN+rVV10 single point with Bader charges (8 atoms, 200 k-points): 44 s on 4 vCPUs (AMD EPYC)."]}}